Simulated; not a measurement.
{"formula": "Au3GaSn", "space_group": "P2_1/m", "property": "orbital make-up of the electronic states", "method": {"name": "r²SCAN, with Löwdin's projections of the states", "program": "our DFT code", "known_error": "In our tests on 61 crystals, our DFT code and VASP agreed within 0.05 eV on a centre and 1 point on a share nine times in ten, but another choice of orbitals often changes a share by 10 to 60% of itself, and typically moves a centre by 0.1 eV, or by 0.3 for an early metal's d and 0.7 for a metal's p."}, "notes": ["Our DFT code projects the states on free atoms' orbitals, made orthogonal by Löwdin's method, and our own script averages over energy, so counts and shares are approximate.", "A shell's centre is the mean energy of the middle 80% of its filled states, over all its element's atoms, and its marks are the means around their 10% and 90% points. Its count includes its share of the bonds, so a formally empty shell has one too.", "Energies are from the Fermi level, and states are counted down to −12 eV, or −17 for Ga 4s, Ga 4p, Sn 5s and Sn 5p. A shell may have gaps between its marks, so its centre is a mean and needn't be a level. Weight in a distant band can pull a mark far out, and the centre too.", "Densities of states are of both spins, and are converged to about 5%, except beside narrow peaks and in dips. Those at the Fermi level are averaged over about 0.1 eV, so beside a steep edge they take in its tail.", "The rest of the states lies in shells that aren't named, such as most elements' outer s, or in no orbital, as between the atoms. Most metals' empty p shells aren't projected on, so their neighbours' counts and shares take in part of that weight.", "These states are calculated without spin–orbit coupling, which would split Au 5d and Sn 5p."], "values": {"filled_shells": {"Au 5d": {"electrons_per_atom": 9.6, "centre_eV": -4.82, "lower_mark_eV": -6.3, "upper_mark_eV": -3.3}, "Ga 4s": {"electrons_per_atom": 1.4, "centre_eV": -6.54, "lower_mark_eV": -9.5, "upper_mark_eV": -1.1}, "Ga 4p": {"electrons_per_atom": 2.3, "centre_eV": -3.95, "lower_mark_eV": -7.6, "upper_mark_eV": -0.6}, "Sn 5s": {"electrons_per_atom": 1.6, "centre_eV": -7.39, "lower_mark_eV": -10.1, "upper_mark_eV": -1.5}, "Sn 5p": {"electrons_per_atom": 2.7, "centre_eV": -3.78, "lower_mark_eV": -7.4, "upper_mark_eV": -0.6}}, "states_at_the_fermi_level_per_eV_per_atom": 0.34, "mean_states_per_eV_per_atom_in_ranges_from_the_fermi_level": {"−1.5 to 0 eV": 0.35, "−0.3 to 0 eV": 0.33, "0 to 0.3 eV": 0.34, "0 to 1.5 eV": 0.29}, "shares_at_the_fermi_level_percent": {"Sn 5p": 28, "Ga 4p": 22, "Au 5d": 18, "Ga 4s": 8, "Sn 5s": 6, "the rest": 19}, "states_at_the_fermi_level_per_eV_per_atom_of_its_element": {"Au 5d": 0.1, "Ga 4s": 0.13, "Ga 4p": 0.36, "Sn 5s": 0.097, "Sn 5p": 0.47}}, "structure": {"cell": {"a": 5.566, "b": 4.145, "c": 8.809, "beta": 94.43}, "sites": [["Au", "2e", 0.0339, 0.25, 0.2191], ["Au", "2e", 0.1858, 0.25, 0.5476], ["Au", "2e", 0.7061, 0.25, 0.9641], ["Ga", "2e", 0.2558, 0.25, 0.8506], ["Sn", "2e", 0.6666, 0.25, 0.6454]], "relaxed_in": "r²SCAN", "starting_structure": "a calculated one from the Alexandria database"}, "ground_state": {"method": "r²SCAN", "program": "our DFT code", "energy_above_hull_meV_per_atom": 44, "magnetic_order": "none"}, "notes_on_the_results": {"notes": ["Within 1.5 eV of the Fermi level the density of states, per eV and atom and averaged over about 0.1 eV, is highest (0.40) at −0.85 eV. Within 1.5 eV of the Fermi level it is lowest (0.23) at +0.65 eV."]}, "run_times": {"this_property": ["Our DFT code, r²SCAN single point with density of states (10 atoms, 252 k-points, 1,536-point k-mesh for the density of states): 27 s on 16 vCPUs (AMD EPYC)."]}}